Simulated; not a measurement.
{"property": "capture of carriers at a defect's level", "host": "silicon", "formula": "Si", "space_group": "Fd-3m", "defect": "Se on a site of Si next to Zn on a site of Si", "symbol": "Se_Si–Zn_Si", "level": "(+1/0)", "series": ["Capture at the levels of Se_Si–Zn_Si in silicon", "Capture at the (+1/0) level of Se_Si in silicon, alone and with a neighbouring defect", "Capture at the (+1/0) level of Zn_Si in silicon, alone and with a neighbouring defect"], "method": "Every value is calculated by DFT, and not measured, in our plane-wave PAW DFT code. Each is under its method's name: the screened hybrid HSE06; DD-r²SCAN, which is r²SCAN with a share of 1/ε∞ = 0.089 of unscreened exact exchange; the middle-range hybrid HISS; or plain r²SCAN, whose gap is too narrow. The cell has 216 sites, on r²SCAN's lattice, with a shifted 2×2×2 k-mesh and smooth cutoffs centred on 300 eV (HSE06 and HISS) and 450 eV (DD-r²SCAN and r²SCAN). Each charge's start came from a search of many sites, shapes and spins in r²SCAN and HSE06, on an earlier build. HSE06 relaxed those starts. To find two states that a downhill path joins, one charge's structure is then given the other charge and relaxed. Each method relaxed both states at those spins, and followed each along the line through the minima, with closed shells kept unpolarised. Lower electronic states were searched for at both minima's structures, and not at the other points. The points take a looser SCF tolerance than the default, which moved a test's energy by under 0.2 meV. Where the carrier leaves its orbital on the defect, the difference of the two curves is extended as a straight line. Levels have Kumagai and Oba's correction (Phys. Rev. B 89, 195205), and count from that method's own band edges. Cross-sections follow Alkauskas, Yan and Van de Walle (Phys. Rev. B 90, 075202), on each method's anharmonic curves. All take HSE06's electron–phonon coupling with the bands within 26 meV of the edge, uncorrected for the cell's charge, and a point charge's Sommerfeld factor at HSE06's harmonic mean mass. That analysis is by our own code. There is no spin–orbit coupling, dispersion term, vibrational entropy or narrowing of the gap by vibrations.", "lab_check": {"result": "This kind missed most of the marks that were set before it was compared with measurements. Only its levels passed. The figures are HSE06's, mostly for Si, Ge and GaN, and no gate oxide or silicon nitride was checked.", "levels": "Passed in HSE06 and DD-r²SCAN, and missed in the other two. 55 of 57 were found, and missed by 0.13 eV on average (10% of the gap), and by up to 0.67. DD-r²SCAN's missed by 0.13, HISS's by 0.18 and r²SCAN's by 0.28. Differences within a host missed by 0.14 eV, which is 90% of their mean size, though those over 0.2 eV had the right sign in 93% of pairs. The only three in oxides (Ga₂O₃ and ZnO) were all about 0.4 eV too shallow (34 to 71% of their depth). HSE06's gaps of GaN and AlN are 8% too narrow, and the other hybrids' 5 to 16% too wide. Oxides' gaps may be further off.", "relaxation_energies": "Missed. 20 were too large by 0.17 eV on average (53% of the measured mean), as an offset and not a factor, and the other hybrids' were larger still. In GaN about 0.07 eV of that comes from how the measured ones are defined. Changes within a host were good to 28%, and those over 0.1 eV had the right sign in 96% of pairs. Ten phonon energies were 37% too low, largely as they leave out the ions beyond the cell.", "light": "Missed. All 16 energies were too low, by 0.45 eV on average (17%; DD-r²SCAN's missed by 12% and HISS's by 11%) and by up to 1.3 in ZnO, though changes over 0.2 eV within a host all had the right sign. Ten widths in GaN were within 11% on average, but their order was unreliable.", "cross_sections": "Missed badly. 30 of 44 got a value. The 16 that release under three times their relaxation energy were off by a median factor of 10, and by up to 10⁵. The other 14 were off by a median factor of about 6,000, and by up to 10¹⁰ or more, nearly all too low, as were all 7 at attractive centres.", "barriers": "Missed. The cross-sections' own had a value for only 11, which missed by 0.02 eV on average, or as much as their size. Of the 16 classical barriers on the curves, 8 were under 0.1 eV, and the rest were 0.12 to 2.3 eV. So a high barrier or a small cross-section here doesn't show that the real capture is slow."}, "known_error": "A random sample, of 69 levels of 25 defects, was repeated in HSE06 in a cell about twice as large, at one k-point. In gaps over 2 eV the levels moved by 0.3% of the gap on average, the relaxation energies by 1.5% of their mean and the barriers by 5% of theirs. In narrower gaps those were 1.3%, 7% and 27%, the last mostly in a few cases. Cross-sections typically moved under twofold, but at worst by over 10⁵ (in Ge). By the later, fuller set of those repeats, about one in nine distances between the minima, and one in seven Huang–Rhys factors, moved by 10% or more. Searching 26 crossings in all coordinates changed their barriers by about 20% of their mean, and lowered 5 by over 0.1 eV. In a small cell, VASP's HSE06 repeated 172 sums of the two relaxation energies to 0.3% of their mean in the wider gaps, and to 0.5% in the narrower. In one more it ended in another electronic state, and was 55% higher. A barrier that rests on an extended curve is rough. Searching 61 defects again, with three times the random moves, found a lower state at 7 of their 183 stable charges (4%).", "definitions": "Q is the mass-weighted distance along the straight line from the higher charge's minimum (x = 0) to the lower's (x = 1). A charge's relaxation energy is its energy at the other's structure above its own minimum. Its phonon energy is from the cell's curvature along Q about that minimum, and its Huang–Rhys factor counts the phonons in its relaxation. A barrier on the curves is the least classical energy at which the two states meet, with the carrier at its band's edge. Tunnelling or a crossing off the line can make a real activation energy far lower, and a repulsive centre's field adds to it. Marcus's is (released − λ)²/4λ, for the mean relaxation energy λ, where the two are within twofold. A capture is inverted if it releases more than the final charge's relaxation energy. Light's energies are vertical ones, between the level and that band's edge. They're given where they lie in the gap and both charges keep the carrier on the defect, and don't show that it glows. A width is at half height, for a Gaussian. It takes one vibration along the line for all those in the cell, and so is narrower than they would give wherever soft and stiff ones both take part. A cross-section is for direct capture by many phonons alone, into one final structure, and is the coefficient over √(3kT/m), with the density-of-states mass. It leaves out capture through excited or hydrogen-like states, other vibrations, Auger capture and light, so a real one can be far larger. The carrier is taken to be in its band, though many oxides trap holes by themselves. A host's atom between the sites, with an empty site beside it, has sometimes just swung aside by about 1 Å, with its bonds whole. A small v is a vacancy.", "notes_with_values_in_HSE06_unless_they_name_another_method": ["Some of these results are doubtful; see the notes after them."], "band_gap_eV": {"HSE06": 1.14, "DD-r²SCAN": 1.15, "HISS": 1.42, "r²SCAN": 0.77}, "level_above_valence_band_eV": {"HSE06": 0.03, "DD-r²SCAN": 0.03, "HISS": 0.14}, "distance_between_the_minima_u½Å": {"HSE06": 1.26, "DD-r²SCAN": 1.15, "HISS": 1.4}, "longest_move_of_an_atom_Å": {"HSE06": 0.07, "DD-r²SCAN": 0.07, "HISS": 0.09}, "states": [{"charge": 1, "net_spin_μB": 1, "structure_in_HSE06": "One Zn lies on a 4-fold site of Si, with 3 Si at 2.35 to 2.47 Å and 1 Se at 2.62 Å. One Se lies on a 4-fold site of Si, with 3 Si at 2.44 to 2.45 Å and 1 Zn at 2.62 Å. Those two atoms are 2.62 Å apart.", "relaxation_is_a_rough_one_from_an_extended_curve_in": "HSE06 and DD-r²SCAN", "relaxation_energy_eV": {"HSE06": 0.11, "DD-r²SCAN": 0.09, "HISS": 0.15}, "phonon_energy_meV": {"HSE06": 24, "DD-r²SCAN": 23, "HISS": 25}, "Huang_Rhys_factor": {"HSE06": 4.8, "DD-r²SCAN": 3.9, "HISS": 5.8}}, {"charge": 0, "net_spin_μB": 0, "structure_in_HSE06": "One Zn lies on a 4-fold site of Si, with 3 Si at 2.34 Å and 1 Se at 2.63 Å. One Se lies on a 4-fold site of Si, with 3 Si at 2.44 Å and 1 Zn at 2.63 Å. Those two atoms are 2.63 Å apart.", "relaxation_energy_eV": {"HSE06": 0.14, "DD-r²SCAN": 0.11, "HISS": 0.19}, "phonon_energy_meV": {"HSE06": 28, "DD-r²SCAN": 27, "HISS": 30}, "Huang_Rhys_factor": {"HSE06": 5.0, "DD-r²SCAN": 4.2, "HISS": 6.4}}], "electron_capture": {"reaction": "Se_Si–Zn_Si(+1) + e⁻ → Se_Si–Zn_Si(0)", "centre": "attractive", "energy_released_eV": {"HSE06": 1.11, "DD-r²SCAN": 1.12, "HISS": 1.27}, "barrier_rests_on_an_extended_curve_in": "HSE06, DD-r²SCAN and HISS", "barrier_on_the_curves_eV": {"HSE06": 1.4, "DD-r²SCAN": 1.59, "HISS": 1.35}, "Marcus's_barrier_eV": {"HSE06": 1.92, "DD-r²SCAN": "over 2.5", "HISS": 1.8}, "emitted_light_eV": {"HSE06": 0.97, "DD-r²SCAN": 1.0, "HISS": 1.08}, "its_width_at_0_K_eV": {"HSE06": 0.15, "DD-r²SCAN": 0.14, "HISS": 0.18}, "doubts_on_the_cross_section": "In HSE06 the capture releases over three times its relaxation energy, where one vibration gives far too little, and other routes usually take over. An attractive centre often captures much faster through its hydrogen-like states.", "direct_multiphonon_cross_section_at_300_K_cm²": {"HSE06": "under 1e-24", "DD-r²SCAN": "under 1e-24", "HISS": "under 1e-24"}, "in_HSE06": {"coupling_eV_per_u½Å": 0.0077, "coupling_taken_at": "Se_Si–Zn_Si(+1)", "Sommerfeld_factor_at_300_K": 7.4}}, "hole_capture": {"reaction": "Se_Si–Zn_Si(0) + h⁺ → Se_Si–Zn_Si(+1)", "centre": "neutral", "energy_released_eV": {"HSE06": 0.03, "DD-r²SCAN": 0.03, "HISS": 0.14}, "barrier_rests_on_an_extended_curve_in": "HSE06, DD-r²SCAN and HISS", "barrier_on_the_curves_eV": {"HSE06": 0.02, "DD-r²SCAN": 0.01, "HISS": 0.0}, "Marcus's_barrier_eV": {"HSE06": 0.02, "DD-r²SCAN": 0.01, "HISS": 0.0}, "absorbed_light_that_frees_the_carrier_eV": {"HSE06": 0.17, "DD-r²SCAN": 0.15, "HISS": 0.34}, "direct_multiphonon_cross_section_at_300_K_cm²": {"HSE06": 1.5e-14, "DD-r²SCAN": 1.9e-14, "HISS": 6e-14}, "its_range_among_the_hybrids_in_decades": 0.6, "in_HSE06": {"coupling_eV_per_u½Å": 0.051, "coupling_taken_at": "Se_Si–Zn_Si(+1)", "Sommerfeld_factor_at_300_K": 1.0, "coefficient_at_300_K_cm³_per_s": 2.3e-07, "cross_section_cm²": {"150 K": 2e-14, "450 K": 1.2e-14}, "its_activation_energy_near_300_K_eV": -0.01}}, "agreement_between_methods": {"the_level_lies": {"in the gap's lower half": "HSE06, DD-r²SCAN and HISS"}, "the_lower_barrier_on_the_curves_is": {"the hole's": "HSE06, DD-r²SCAN and HISS"}, "the_electron's_capture_is": {"inverted": "HSE06, DD-r²SCAN and HISS"}, "the_hole's_capture_is": {"not inverted": "HSE06, DD-r²SCAN and HISS"}, "range_of_λ_among_the_hybrids_as_percent_of_its_mean": 51}, "atoms_in_HSE06": {"orbital_that_takes_the_carrier": "By Löwdin's projections at x = 0.5 and one k-point, which can make like atoms differ, it has 32% on Si6 (mostly p), 8% on Si2 (mostly p) and 7% on Si1 (mostly p), and 16% on the half of the atoms that is furthest from the defect.", "bonds_and_near_distances_that_change_most_Å_from_+1_to_0": ["Si6–Zn1 2.467 → 2.342", "Si2–Si8 2.354 → 2.330", "Si13–Si10 2.367 → 2.343", "Si14–Si11 2.367 → 2.343", "Si1–Si9 2.354 → 2.330", "Si12–Si7 2.364 → 2.348"], "columns": "atom | place at x = 0, in Å from the defect's middle | move to x = 1, in Å | moments at x = 0 and 1, in μB", "nearest_atoms": ["Zn1 | 0.74 -0.74 -0.79 | 0.04 -0.04 0.04 | 0.14 0.00", "Se1 | -0.74 0.74 0.79 | 0.01 0.00 -0.01 | 0.01 0.00", "Si1 | 2.11 0.74 -1.99 | -0.07 0.00 -0.02 | 0.05 0.00", "Si2 | -0.74 -2.11 -1.99 | 0.00 0.07 -0.02 | 0.05 0.00", "Si3 | 0.71 2.14 2.17 | 0.00 -0.01 -0.01 | 0.00 0.00", "Si4 | -2.14 -0.71 2.17 | 0.01 0.00 -0.01 | 0.00 0.00", "Si5 | -2.14 2.13 -0.67 | 0.01 -0.01 0.00 | 0.00 0.00", "Si6 | 2.09 -2.10 0.77 | -0.05 0.05 0.00 | 0.22 0.00", "Si7 | 3.40 -3.40 -0.66 | -0.01 0.01 0.05 | 0.02 0.00", "Si8 | -2.04 -0.70 -3.35 | -0.02 0.00 -0.03 | 0.03 0.00", "Si9 | 0.70 2.04 -3.35 | 0.00 0.02 -0.03 | 0.03 0.00", "Si10 | 3.40 -0.66 2.08 | 0.01 -0.04 0.02 | 0.03 0.00", "Si11 | 0.66 -3.40 2.08 | 0.04 -0.01 0.02 | 0.03 0.00", "Si12 | 4.76 -4.76 0.72 | 0.00 0.00 0.00 | 0.03 0.00", "Si13 | 4.76 -2.03 3.46 | 0.01 0.00 0.02 | 0.03 0.00", "Si14 | 2.03 -4.76 3.46 | 0.00 -0.01 0.02 | 0.03 0.00"]}, "curves_in_HSE06": {"columns": "x | Q in u½Å | the cell's energy in eV above its own minimum, of Se_Si–Zn_Si(+1) | of Se_Si–Zn_Si(0). Brackets mark a point that the curve leaves out, as one charge's electrons are changing their state there or before it, and a dash one that wasn't obtained.", "points": ["-5.09 | -6.43 | 2.572 | (3.726)", "-3.67 | -4.64 | 1.386 | (2.438)", "-2.38 | -3.00 | 0.594 | 1.375", "-1.15 | -1.46 | 0.141 | 0.598", "0.00 | 0.00 | 0.000 | 0.137", "0.25 | 0.32 | 0.007 | 0.078", "0.50 | 0.63 | 0.027 | 0.035", "0.75 | 0.95 | (0.055) | 0.009", "1.00 | 1.26 | (0.080) | 0.000", "1.99 | 2.51 | (0.250) | 0.153", "2.94 | 3.71 | (0.720) | 0.627", "3.83 | 4.83 | (1.515) | 1.430", "4.70 | 5.93 | (2.710) | 2.636"]}, "host_crystal": {"primitive_cell_Å": ["0.0000 2.7221 -2.7221", "-2.7221 -2.7221 0.0000", "0.0000 2.7221 2.7221"], "supercell_matrix": [[-3, -6, -3], [-3, 0, 3], [-3, 0, -3]], "nearest_image_Å": 16.3, "means_over_directions_in_HSE06": {"optical_permittivity": 11.22, "static_permittivity": 11.2}, "masses_of_one_band_and_valley_in_HSE06": {"electron": {"density_of_states": 0.32, "harmonic_mean": 0.26}, "hole": {"density_of_states": 0.57, "harmonic_mean": 0.22}}}, "notes_on_the_results": {"notes_with_values_in_HSE06_unless_they_name_another_method": ["In HISS the carrier changes its orbital on the defect between the minima. The curves keep to one orbital, so barriers beyond that change are less sure.", "In r²SCAN a carrier spread over the cell on relaxing, so there are no values."]}, "run_times": ["HSE06 relaxation and search for lower electronic states in our DFT code, 3 runs (216 atoms): 27 to 64 s each on one H100.", "HSE06 in our DFT code: both charges' relaxations, the points of both curves, and the searches for lower electronic states (216 atoms): 322 s on one H100.", "HSE06 relaxation of the perfect supercell, and band edges in the primitive cell, in our DFT code (216 atoms): 23 s on one H200.", "HSE06 electron–phonon couplings with the band edges in our DFT code (216 atoms): 169 s on one H100.", "DD-r²SCAN in our DFT code: both charges' relaxations, the points of both curves, and the searches for lower electronic states (216 atoms): 747 s on one H100.", "DD-r²SCAN relaxation of the perfect supercell, and band edges in the primitive cell, in our DFT code (216 atoms): 22 s on one H200.", "HISS in our DFT code: both charges' relaxations, the points of both curves, and the searches for lower electronic states (216 atoms): 319 s on one H100.", "HISS relaxation of the perfect supercell, and band edges in the primitive cell, in our DFT code (216 atoms): 29 s on one H100.", "r²SCAN in our DFT code: both charges' relaxations, the points of both curves, and the searches for lower electronic states (216 atoms): 3,240 s on 32 vCPUs (AMD EPYC 9755).", "r²SCAN relaxation of the perfect supercell, and band edges in the primitive cell, in our DFT code (216 atoms): 46 s on 32 vCPUs (AMD EPYC)."]}